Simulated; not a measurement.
{"formula": "BaSr(CO3)2", "space_group": "C2/c", "property": "spin–orbit splittings at the band edges", "method": {"name": "r²SCAN with spin–orbit coupling", "program": "dft", "known_error": "In our tests on 11 semiconductors with no atom heavier than tellurium, r²SCAN's split-off energies were typically 5% under the measured ones (in Carrier and Wei, arXiv:cond-mat/0403409), while its gaps are usually too narrow, and its spin splittings have had only one test against measurement (Sakano et al., arXiv:1205.3005)."}, "notes": ["The bands, and so the gap, were made self-consistent with spin–orbit coupling, with no atom moved.", "The crystal has an inversion, which with time reversal keeps every level twofold, so no band's spins are split.", "Coordinates of k are in the reciprocal axes of the conventional cell.", "The remaining notes are on the crystal's structure and ground state.", "The gap in r²SCAN is typically 20 to 30% too narrow, by our tests."], "values": {"r²SCAN_gap_without_the_coupling_eV": 5.42, "r²SCAN_gap_with_the_coupling_eV": 5.43, "valence_top_at": "zone-boundary point k = (0, 1, 0)", "conduction_bottom_at": "Γ", "valence_spin_splitting_meV": 0, "valence_spin_splitting_coefficient_α_eV_Å": 0, "conduction_spin_splitting_meV": 0, "conduction_spin_splitting_coefficient_α_eV_Å": 0}, "structure": {"cell": {"a": 8.672, "b": 10.243, "c": 7.024, "beta": 111.14}, "sites": [["Ba", "4e", 0, 0.1452, 0.25], ["Sr", "4e", 0, 0.5985, 0.25], ["C", "8f", 0.2475, 0.3802, 0.28], ["O", "8f", 0.1074, 0.3809, 0.1302], ["O", "8f", 0.1711, 0.2266, 0.6656], ["O", "8f", 0.1997, 0.0135, 0.6187]], "relaxed_in": "r²SCAN", "starting_structure": "a calculated one from the Alexandria database"}, "ground_state": {"method": "r²SCAN", "program": "dft", "energy_above_hull_meV_per_atom": 15, "magnetic_order": "none"}, "notes_on_the_results": {"notes": ["Without the coupling, neither edge is a threefold level that lies clear of the other bands, so no split-off energy is given."]}, "run_times": {"this_property": ["r²SCAN+SOC single point with band energies (20 atoms, 36 k-points, with a search for the band edges over many further k-points): 21 s on 16 vCPUs (AMD EPYC)."]}}